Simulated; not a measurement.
{"formula": "Y2PdAl8", "space_group": "P4/mmm", "property": "Bader charges", "method": {"name": "r²SCAN, with Bader's analysis of the density", "program": "our DFT code", "known_error": "In our tests on over 100 crystals, our DFT code's and VASP's mean charges of an element differed by 0.01 e in the median, and by about 0.3 e at most, in perchlorates, where our DFT code's match a calculation with all the electrons."}, "notes": ["Sites are numbered by element in the order of the structure's list, and are given only where an element's atoms differ by 0.05 e or more.", "A Bader charge is not an oxidation state: in a salt it's usually smaller, and in an alloy it also counts how the atoms share the space.", "Our own script averages the atoms' charges, and gives any maximum of the density on a bond between two like atoms of a non-metal or metalloid to those atoms.", "Electrons between the atoms, as in an electride, count as an atom's unless the density has a maximum there."], "values": {"mean_charges_e": {"Y": 1.28, "Pd": -3.78, "Al": 0.15}, "charges_of_unlike_sites_e": {"Al1": -0.45, "Al2": -0.42, "Al3": 0.74}, "mean_basin_volumes_Å3": {"Y": 15.6, "Pd": 34.4, "Al": 17.3}}, "structure": {"cell": {"a": 4.285, "c": 11.123}, "sites": [["Y", "2g", 0, 0, 0.3115], ["Pd", "1a", 0, 0, 0], ["Al", "2e", 0, 0.5, 0.5], ["Al", "2h", 0.5, 0.5, 0.3034], ["Al", "4i", 0, 0.5, 0.1243]], "relaxed_in": "r²SCAN", "starting_structure": "a calculated one from the Alexandria database"}, "ground_state": {"method": "r²SCAN", "program": "our DFT code", "energy_above_hull_meV_per_atom": 33, "magnetic_order": "none"}, "run_times": {"this_property": ["Our DFT code, r²SCAN single point with Bader charges (11 atoms, 432 k-points): 20 s on 4 vCPUs (AMD EPYC)."]}}